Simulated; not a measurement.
{"formula": "CsFeCl3·2H2O", "space_group": "Pcca", "property": "electronic permittivity and Born charges", "method": {"name": "HSE06 perturbation theory, with the ions held, on the structure from r²SCAN+U (U = 2.5 eV on Fe), in its magnetic order", "program": "dft", "known_error": "In our tests of HSE06 on 15 magnetic insulators, beside four in which it gave no value or didn't finish, the electronic permittivity was typically 6% from the measured one, and no crystal's mean error was much over 10%, except in two compounds of Eu, whose values were 20 and 51% too high, but no tested crystal was molecular or hydrogen-bonded."}, "notes": ["The indices and the reflectance, at normal incidence, hold well below the gap and above the vibrations, and the polarisability is by Clausius and Mossotti's relation. A single permittivity is a mean over directions, and the single index and the reflectance follow from the mean electronic permittivity. The principal indices are listed lowest first, and the birefringence is their spread.", "Tensors have x along a and y in the plane of a and b, and a Born tensor is that of the atom at its site's listed position, with a row for each direction of the field. An element's sites are numbered in the structure's order.", "The remaining notes are on the crystal's structure and ground state.", "In our tests on five chlorides and bromides, the gap in r²SCAN with a U was up to 1.5 eV too narrow.", "r²SCAN+U can choose the wrong magnetic order, or give one to a crystal that really has none."], "caution": "Some of these results are doubtful; see the notes after them.", "structure": {"cell": {"a": 8.953, "b": 7.286, "c": 11.382}, "sites": [["Cs", "4d", 0.25, 0, 0.1465], ["Fe", "4c", 0, 0.4727, 0.25], ["O", "8f", 0.0688, 0.3141, 0.867], ["H", "8f", 0.0214, 0.3132, 0.9443], ["H", "8f", 0.1764, 0.3063, 0.881], ["Cl", "4e", 0.25, 0.5, 0.1512], ["Cl", "8f", 0.088, 0.2322, 0.3896]], "relaxed_in": "r²SCAN+U (U = 2.5 eV on Fe)", "starting_structure": "a measured one, of the deuterated compound, from the Crystallography Open Database"}, "values": {"electronic_permittivity": 2.68, "refractive_index": 1.64, "principal_refractive_indices": [1.588, 1.647, 1.676], "birefringence": 0.088, "reflectance_below_the_gap": 0.058, "electronic_polarisability_Å3_per_formula_unit": 15.9, "electronic_permittivity_tensor": [[2.81, 0, 0], [0, 2.52, 0], [0, 0, 2.71]], "born_charges_e": [{"site": "Cs", "mean": 1.33, "tensor": [[1.28, -0.1, 0], [-0.14, 1.5, 0], [0, 0, 1.23]]}, {"site": "Fe", "mean": 2.19, "tensor": [[2.31, 0, 0.01], [0, 2.0, 0], [0.17, 0, 2.26]]}, {"site": "O", "mean": -1.14, "tensor": [[-1.35, 0.13, 0.14], [0.12, -1.01, 0.25], [0.28, 0.18, -1.06]]}, {"site": "H1", "mean": 0.59, "tensor": [[0.5, 0.06, -0.29], [0.1, 0.36, -0.14], [-0.34, -0.18, 0.91]]}, {"site": "H2", "mean": 0.59, "tensor": [[1.11, -0.17, -0.01], [-0.18, 0.36, 0.01], [-0.16, 0.04, 0.29]]}, {"site": "Cl1", "mean": -1.13, "tensor": [[-1.58, -0.16, 0], [-0.18, -0.92, 0], [0, 0, -0.89]]}, {"site": "Cl2", "mean": -1.24, "tensor": [[-1.27, 0.12, -0.05], [0.07, -1.0, 0.18], [-0.12, 0.29, -1.44]]}]}, "ground_state": {"method": "r²SCAN+U", "program": "dft", "energy_above_hull_meV_per_atom": 0, "magnetic_order": "antiferromagnetic"}, "notes_on_the_results": {"notes": ["The field's k-mesh was a little too coarse. So HSE06's response is corrected by half of the change that PBEsol+U shows from that mesh to a converged one, since HSE06's electronic permittivity changed by about that share in our tests. Uncorrected, the mean electronic permittivity is 2.68.", "The structure's stability wasn't tested in HSE06. In r²SCAN+U a vibration at Γ is imaginary, at 85i cm⁻¹."]}, "run_times": {"this_property": ["HSE06 single point (44 atoms, 4 k-points, spin-polarised): 7.8 min on 16 vCPUs (AMD EPYC).", "HSE06 DFPT permittivity and Born charges with their ground state, stopped by an error (44 atoms, 4 k-points, spin-polarised): 24 min on 32 vCPUs (AMD EPYC).", "HSE06 DFPT permittivity and Born charges with their ground state (44 atoms, 4 k-points, spin-polarised): 71 min on 32 vCPUs (AMD EPYC).", "PBEsol+U single point, 2 runs (44 atoms, 18 k-points, spin-polarised): 59 to 65 s each on 4 vCPUs (AMD EPYC).", "PBEsol+U single point (44 atoms, 72 k-points, spin-polarised): 46 s on 16 vCPUs (AMD EPYC).", "PBEsol+U search for the lowest filling of the orbitals (44 atoms, 4 k-points, spin-polarised, light settings): 79 s on 4 vCPUs (AMD EPYC).", "PBEsol+U single point with band energies, 2 runs (44 atoms, 72 k-points, spin-polarised): 59 s (bands at 16 k-points) and 79 s (bands at 44 k-points) on 16 vCPUs (AMD EPYC).", "PBEsol+U DFPT permittivity and Born charges with their ground state, 2 runs (44 atoms, spin-polarised): 3.8 min (4 k-points) and 9.8 min (18 k-points, 4×4×4 k-mesh for the field's response in a reduced basis) on 16 vCPUs (AMD EPYC).", "Together these used 57 vCPU-hours."]}}